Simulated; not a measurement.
{"formula": "ZrFe2P2", "space_group": "P-3m1", "property": "relaxed structure and formation energy", "method": {"name": "r²SCAN", "program": "dft", "known_error": "On magnetic metals in our tests, it missed measured formation enthalpies by 0.08 eV per atom and volumes by 2% on average. Its competing phases and elements may have used any of our builds. Put on one zero, their energies agreed within 0.13 meV per atom in nine of ten, but about one magnetic run in fifty ended in another state."}, "notes": ["A learned potential took the relaxation's first steps, and DFT finished it. No distortion of lower symmetry was looked for, except any that an order of spins or orbitals brings, so the crystal may be unstable against one.", "The hull is built from a list of measured and predicted phases of these elements, in the same method. Most of those were relaxed by a learned potential and then loosely by DFT, which in a few left the potential's cell as it was.", "In our tests the cohesive energies of 22 transition metals missed by 0.4 eV per atom on average, and a compound carries its elements' errors in proportion.", "The states at the Fermi level are averaged over about 0.1 eV.", "The formation energy is relative to ω-Zr (lower in r²SCAN than its usual form), ferromagnetic bcc Fe and black P (measured enthalpies usually start from red P or else from white P, which lies higher).", "r²SCAN puts the magnetic metals Cr, Fe and Co too low in energy beside many of their compounds, so one that has been made can seem unstable, most of all where that element is among its competing phases. In our tests, the formation energies of CoSb, Co₂P, Zr₂Co, HfCo₂, FeGe, FeSi and Cr₃Si lay about 0.1 to 0.2 eV per atom above measured ones, but those of Pt's alloys with Cr or Fe (CrPt₃, FePt, FePt₃ and Fe₃Pt) lay about as far below.", "r²SCAN can give a metal moments that are too large, or that the real one lacks, and can choose the wrong order."], "caution": "Some of these results are doubtful; see the notes after them.", "structure": {"cell": {"a": 3.761, "c": 6.033}, "sites": [["Zr", "1a", 0, 0, 0], ["Fe", "2d", "1/3", "2/3", 0.3551], ["P", "2d", "1/3", "2/3", 0.7324]], "relaxed_in": "r²SCAN", "before_relaxation": {"source": "a guess, made by putting other elements into a known structure and scaling its cell", "space_group": "P-3m1", "cell": {"a": 3.727, "c": 5.908}, "sites": [["Zr", "1a", 0, 0, 0], ["Fe", "2d", "1/3", "2/3", 0.3572], ["P", "2d", "1/3", "2/3", 0.7485]]}}, "values": {"formation_energy_eV_per_atom": -0.783, "energy_above_hull_meV_per_atom": 55, "cohesive_energy_eV_per_atom": 5.14, "band_gap_eV": 0.0, "states_at_fermi_level_per_eV_per_atom": 0.62, "unenhanced_sommerfeld_coefficient_mJ_per_K2_per_mol_of_atoms": 1.46, "density_g_per_cm3": 5.95, "volume_Å3_per_atom": 14.78, "magnetic_order": "antiferromagnetic", "kind_of_order_is_decided_in_this_method": true, "net_moment_μB_per_formula_unit": 0.0, "dimensions_of_bonding": 3, "is_polar": false, "nearest_neighbours_Å": {"Fe–P": 2.23, "Zr–P": 2.71}, "neighbours": {"Zr": "6 P at 2.71 Å, 6 Fe at 3.05 Å and 6 Zr at 3.76 Å [ZrP₆ octahedron]", "Fe": "4 P (3 at 2.23 and 1 at 2.28 Å), 3 Fe at 2.79 Å and 3 Zr at 3.05 Å [FeP₄ tetrahedron, angles 104 to 115°]", "P": "4 Fe (3 at 2.23 and 1 at 2.28 Å) and 3 Zr at 2.71 Å"}, "lowest_mixture_of_other_formulas": [{"formula": "ZrFe5P3", "space_group": "P2_1/m", "share_of_atoms": 0.6, "formation_energy_eV_per_atom": -0.606, "structure_is_from": "our own calculations"}, {"formula": "ZrP", "space_group": "P6_3/mmc", "share_of_atoms": 0.267, "formation_energy_eV_per_atom": -1.557, "structure_is_from": "the Materials Project"}, {"formula": "FeP", "space_group": "Pnma", "share_of_atoms": 0.133, "formation_energy_eV_per_atom": -0.45, "structure_is_from": "the Materials Project"}], "energy_above_that_mixture_meV_per_atom": 55}, "notes_on_the_results": {"notes": ["Through its 6 P, Zr shares edges with 6 Zr and 6 Fe, and corners with 12 Fe. Through its 4 P, Fe shares edges with 3 Zr and 3 Fe, and corners with 6 Zr and 6 Fe (Fe–P–Fe 115°).", "Another structure of this formula, one from OQMD in space group I4/mmm, lies 9 meV per atom below the crystal. That structure has a formation energy of −0.792 eV per atom and 12.6 Å³ per atom, and is listed with 5 atoms in its primitive cell. On its own mesh of k-points, that structure's gap is zero in r²SCAN.", "In its magnetic order, a distortion strains the crystal by up to 0.4%, which is averaged out in the structure that is given."]}, "run_times": {"relaxation_and_ground_state": ["The learned potential PET-OMat, first guess at the structure, which DFT may not use (5 atoms): 9 s on 4 vCPUs (AMD EPYC).", "r²SCAN single point, 13 runs: from 6 s (5 atoms, 756 k-points, light settings) to 49 s (5 atoms, 1,352 k-points, spin-polarised) on 4 vCPUs (Intel Xeon), summing to 4.4 min.", "r²SCAN single point, 9 runs (spin-polarised): from 7 s (10 atoms, 378 k-points, light settings) to 29 s (20 atoms, 384 k-points) on 16 vCPUs (AMD EPYC), summing to 2.3 min.", "r²SCAN relaxation, 5 runs (spin-polarised): from 8 s (5 atoms, 600 k-points, 6 steps) to 32 s (10 atoms, 240 k-points, 8 steps) on 16 vCPUs, summing to 83 s.", "r²SCAN relaxation (5 atoms, 600 k-points, 6 steps): 15 s on 4 vCPUs (Intel Xeon).", "r²SCAN single point, 2 runs (spin-polarised, light settings): 28 s (10 atoms, 400 k-points) and 40 s (5 atoms, 700 k-points) on 4 vCPUs (Intel Xeon).", "r²SCAN single point with band energies (10 atoms, 768 k-points, bands at 433 k-points, spin-polarised): 27 s on 16 vCPUs (AMD EPYC).", "Together these used 90 vCPU-minutes."]}}